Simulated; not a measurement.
{"formula": "Sr2ScRh4Sn3", "space_group": "P-4m2", "property": "Bader charges", "method": {"name": "r²SCAN, with Bader's analysis of the density", "program": "our DFT code", "known_error": "In our tests on over 100 crystals, our DFT code's and VASP's mean charges of an element differed by 0.01 e in the median, and by about 0.3 e at most, in perchlorates, where our DFT code's match a calculation with all the electrons."}, "notes": ["Sites are numbered by element in the order of the structure's list, and are given only where an element's atoms differ by 0.05 e or more.", "A Bader charge is not an oxidation state: in a salt it's usually smaller, and in an alloy it also counts how the atoms share the space.", "Our own script averages the atoms' charges, and gives any maximum of the density on a bond between two like atoms of a non-metal or metalloid to those atoms.", "Electrons between the atoms, as in an electride, count as an atom's unless the density has a maximum there.", "The values leave out spin–orbit coupling."], "values": {"mean_charges_e": {"Sr": 1.39, "Sc": 1.49, "Rh": -1.12, "Sn": 0.06}, "charges_of_unlike_sites_e": {"Rh1": -0.77, "Rh2": -0.78, "Rh3": -1.46, "Sn1": -0.08, "Sn2": 0.13}, "mean_basin_volumes_Å3": {"Sr": 18.9, "Sc": 12.3, "Rh": 25.2, "Sn": 23.4}}, "structure": {"cell": {"a": 4.42, "c": 11.303}, "sites": [["Sr", "2g", 0, 0.5, 0.2602], ["Sc", "1a", 0, 0, 0], ["Rh", "1c", 0.5, 0.5, 0.5], ["Rh", "1d", 0, 0, 0.5], ["Rh", "2g", 0, 0.5, 0.864], ["Sn", "1b", 0.5, 0.5, 0], ["Sn", "2g", 0, 0.5, 0.6245]], "relaxed_in": "r²SCAN", "starting_structure": "a calculated one from the Alexandria database"}, "ground_state": {"method": "r²SCAN", "program": "our DFT code", "energy_above_hull_meV_per_atom": 47, "magnetic_order": "none"}, "run_times": {"this_property": ["Our DFT code, r²SCAN single point with Bader charges (10 atoms, 384 k-points): 48 s on 4 vCPUs (AMD EPYC)."]}}